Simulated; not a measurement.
{"formula": "Li3BN2", "space_group": "P2_1/c", "property": "point defect", "of": {"defect": "N vacancy", "site": ["N", "4e", 0.4938, 0.2032, 0.1338]}, "method": {"name": "DD-RSH-CAM supercell at one k-point, with the atoms held where r²SCAN left them after a search in PBEsol, and corrected for its size", "program": "VASP 6.6.1, with our DFT code for the band gap and the permittivities, and pydefect 0.10.1 for the correction", "known_error": "Seven anion vacancies' levels were 0.2 eV from measured ones on average."}, "notes": ["The remaining notes are on the crystal's structure and ground state.", "The gap in r²SCAN is typically 20 to 30% too narrow, by our tests."], "caution": "Some of these results are doubtful; see the notes after them.", "values": {"host_band_gap_eV": 5.92, "stable_charges": [1, 0, -1, -2], "further_charges_may_be_stable": true, "transition_levels": [{"charges": "+1/0", "above_valence_band_eV": 4.33, "below_conduction_band_eV": 1.59}, {"charges": "0/-1", "above_valence_band_eV": 5.04, "below_conduction_band_eV": 0.88}, {"charges": "-1/-2", "above_valence_band_eV": 5.58, "below_conduction_band_eV": 0.34}]}, "structure": {"cell": {"a": 5.105, "b": 7.039, "c": 6.722, "beta": 112.85}, "sites": [["Li", "4e", 0.2428, 0.2078, 0.3136], ["Li", "4e", 0.2487, 0.5126, 0.1247], ["Li", "4e", 0.2503, 0.5167, 0.5012], ["B", "4e", 0.2851, 0.6803, 0.8239], ["N", "4e", 0.0652, 0.5618, 0.7813], ["N", "4e", 0.4938, 0.2032, 0.1338]], "relaxed_in": "r²SCAN", "starting_structure": "a calculated one from the Materials Project"}, "ground_state": {"method": "r²SCAN", "program": "our DFT code", "energy_above_hull_meV_per_atom": 0, "magnetic_order": "none"}, "notes_on_the_results": {"notes": ["Charges from +3 to −3 were calculated, in a supercell of 96 atoms whose images lie 9.7 Å apart. There, at one mean-value k-point, away from Γ, VASP relaxed 13 defect structures with PBEsol, and then, with r²SCAN, the best at each charge that the defect held. A relaxation stops, often at its first step in the second functional, once it is predicted to gain under 4 meV more in the first or 8 meV in the second, and that gain is counted. One that runs out of steps may have up to 50 meV left. The size correction (after Kumagai and Oba) uses a static permittivity of 7.7 to 11.2 by axis. Of two sites it is on the one that is lowest at a charge of +3, by 0.14 eV in PBEsol. Its other charges were started only there, and on another site its levels may differ.", "VASP then ran DD-RSH-CAM on five of the defect's structures and on the perfect cell, with the atoms held. Those are the states that were stable in r²SCAN or might become so, and the hybrid hasn't tested any other charge. The valence-band top is the perfect cell's highest level, moved by r²SCAN's step from its k-point to the true top, and the gap of 5.9 eV is DD-RSH-CAM's by our DFT code. DD-RSH-CAM's share of exact exchange falls from 100% at short range to 28% at long range, which is the inverse of the crystal's electronic permittivity, and is half way between at 0.4 Å.", "As the Fermi level rises through the gap, the defect's charge goes from +1 to 0, then −1, then −2. (+1/0) lies 4.33 eV above the valence-band top and 1.59 eV below the conduction-band bottom. (0/−1) lies 5.04 eV above the valence-band top and 0.88 eV below the conduction-band bottom. (−1/−2) lies 5.58 eV above the valence-band top and 0.34 eV below the conduction-band bottom.", "Counting from the valence-band top, the study from r²SCAN's energies, in HSE06's gap of 4.7 eV, has (+1/0) at 3.52 eV; (0/−1) at 4.23 eV; (−1/−2) at 4.69 eV. That puts (+1/0) 1.18 eV, (0/−1) 0.47 eV and (−1/−2) 0.01 eV below HSE06's conduction-band bottom.", "At a charge of +1, its nearest B (at first 1.33 Å away) moves about 0.15 Å inwards. At a charge of 0, with one unpaired electron and 54% of the atoms' spin on one N, one B and one Li, its nearest B (at first 1.33 Å away) moves about 0.1 Å inwards. At a charge of −1, its nearest B (at first 1.33 Å away) moves about 0.05 Å inwards. At a charge of −2, with one unpaired electron and 51% of the atoms' spin on one B and one N, its nearest B (at first 1.33 Å away) moves about 0.15 Å inwards.", "At a charge of +1, DD-RSH-CAM leaves a force of 0.9 eV/Å, net of any in the perfect cell, on an atom, so that state might gain up to some tenths of an eV by relaxing.", "The study in r²SCAN has these doubts, which the hybrid hasn't tested. With the Fermi level at the conduction-band bottom, B on N's site and a distant vacancy of B together cost 1.4 eV less, so there this vacancy may turn into such a pair.", "In the study in r²SCAN, the last electron at a charge of −1 and −2 is bound hardly more deeply, if at all, than one that traps itself in the perfect crystal, which gains perhaps 0.42 eV with its self-interaction avoided. So it may belong or pass to the host, and those charges may not be stable."]}, "run_times": {"this_property": ["Our DFT code, r²SCAN DFPT permittivity and Born charges with their ground state (24 atoms, 48 k-points, further k-points of its own for the field's response): 12 s on 16 vCPUs (AMD EPYC).", "Our DFT code, RPA@r²SCAN dielectric matrix at one q-point with its ground state (24 atoms, 4 k-points, 928 empty bands, 150 eV screening cutoff): 36 s on 16 vCPUs (Intel Xeon).", "Our DFT code, DD-RSH-CAM single point (24 atoms, 24 k-points): 17 s on 16 vCPUs (AMD EPYC).", "Our DFT code, DD-RSH-CAM's screened stand-in single point with band energies (24 atoms, 24 k-points, bands at 3 k-points): 27 s on 16 vCPUs (AMD EPYC).", "Our DFT code, r²SCAN single point (24 atoms, 48 k-points): 10 s on 4 vCPUs (Intel Xeon).", "Our DFT code, HSE06 single point with band energies (24 atoms, 24 k-points, bands at 3 k-points): 40 s on 16 vCPUs (AMD EPYC).", "Our DFT code, r²SCAN single point with band energies (24 atoms, 90 k-points, bands at 4 k-points): 18 s on 4 vCPUs (AMD EPYC).", "Our DFT code, r²SCAN DFPT Γ-point phonons, permittivity and Born charges with their ground state (24 atoms, 48 k-points, further k-points of its own for the field's response): 36 s on 16 vCPUs (AMD EPYC).", "pydefect, finite-size charge corrections, 18 runs: 2 to 4 s each on 4 vCPUs, summing to 44 s.", "Its runs, timed or not, include those on the perfect crystal, and the semilocal search for the defect's structures."]}}